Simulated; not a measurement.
{"formula": "Li2MgCdBi2", "space_group": "P-4m2", "property": "spin–orbit splittings at the band edges", "method": {"name": "r²SCAN with spin–orbit coupling", "program": "dft", "known_error": "In our tests on 11 semiconductors with no atom heavier than tellurium, r²SCAN's split-off energies were typically 5% under the measured ones (in Carrier and Wei, arXiv:cond-mat/0403409), while its gaps are usually too narrow, and its spin splittings have had only one test against measurement (Sakano et al., arXiv:1205.3005)."}, "notes": ["The bands, and so the gap, were made self-consistent with spin–orbit coupling, with no atom moved.", "The remaining notes are on the crystal's structure and ground state.", "Without spin–orbit coupling, the gap in r²SCAN+rVV10 of a compound of Pb, Bi or Po can be far wider than the real one, as it is in PbTe and Bi₂Te₃.", "With spin–orbit coupling a gap in r²SCAN+rVV10 is usually too narrow, so it needn't be nearer the real one than the gap without."], "structure": {"cell": {"a": 4.799, "c": 6.775}, "sites": [["Li", "1a", 0, 0, 0], ["Li", "1c", 0.5, 0.5, 0.5], ["Mg", "1b", 0.5, 0.5, 0], ["Cd", "1d", 0, 0, 0.5], ["Bi", "2g", 0, 0.5, 0.2449]], "relaxed_in": "r²SCAN+rVV10", "starting_structure": "a calculated one, made by putting other elements into a structure from the Materials Project or the Crystallography Open Database and relaxing it with the learned potential PET-OMat"}, "values": {"r²SCAN_gap_without_the_coupling_eV": 0.27, "r²SCAN_gap_with_the_coupling_eV": 0.0}, "ground_state": {"method": "r²SCAN+rVV10", "program": "dft", "energy_above_hull_meV_per_atom": 5, "magnetic_order": "none"}, "notes_on_the_results": {"notes": ["With the coupling any gap is under 0.05 eV in this functional, so there are no band edges to tell of."]}, "run_times": {"this_property": ["r²SCAN single point, 2 runs (6 atoms): 8 s (64 k-points) and 12 s (256 k-points) on 4 vCPUs (Intel Xeon).", "r²SCAN single point with band energies, 4 runs (6 atoms, 150 k-points): from 9 s (bands at 10 k-points) to 16 s (bands at 97 k-points) on 4 vCPUs (Intel Xeon), summing to 51 s.", "r²SCAN+SOC single point with band energies (6 atoms, 96 k-points, with a search for the band edges over many further k-points): 18 s on 16 vCPUs (Intel Xeon).", "Together these used 9.5 vCPU-minutes."]}}